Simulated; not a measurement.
{"formula": "VRu2Rh8", "space_group": "C2/m", "property": "plasma frequency and Fermi velocity", "method": {"name": "r²SCAN", "program": "The DFT code and BoltzTraP2 26.3.1", "known_error": "In our tests on 28 metals, its plasma frequencies missed the measured ones by 13% in the median and were mostly too high, most of all in the magnets Fe and FeSn, at 1.7 and 2.6 times the measured."}, "notes": ["The sums over the Fermi surface are at 300 K, without spin–orbit coupling. The plasma frequency is Drude's, unscreened. All electrons are taken to have one mean free path λ, which isn't calculated. Correlations that make electrons heavier are left out."], "caution": "Some of these results are doubtful; see the notes after them.", "structure": {"cell": {"a": 13.674, "b": 3.79, "c": 5.98, "beta": 105.11}, "sites": [["V", "2a", 0, 0, 0], ["Ru", "4i", 0.2743, 0, 0.3691], ["Rh", "4i", 0.093, 0, 0.448], ["Rh", "4i", 0.1809, 0, 0.9159], ["Rh", "4i", 0.3653, 0, 0.8169], ["Rh", "4i", 0.454, 0, 0.2676]], "relaxed_in": "r²SCAN", "starting_structure": "a calculated one from the Alexandria database"}, "values": {"plasma_frequency_eV": 4.41, "rms_fermi_velocity_1e5_m_per_s": 3.17, "resistivity_times_mean_free_path_1e-16_ohm_m2": 9.02, "lowest_plasma_frequency_eV": 4.13, "highest_plasma_frequency_eV": 4.74, "resistivity_times_mean_free_path_along_best_axis_1e-16_ohm_m2": 7.71, "resistivity_times_mean_free_path_along_worst_axis_1e-16_ohm_m2": 10.1}, "ground_state": {"method": "r²SCAN", "program": "dft", "energy_above_hull_meV_per_atom": 41, "magnetic_order": "none"}, "notes_on_the_results": {"notes": ["The plasma frequency is 4.74 eV along b, 4.34 at 7° from [10−1] and 4.13 at 28° from the normal to the ab plane, with a root mean square of 4.41. On their own k-mesh, these sums have 1.01 states per eV and atom at the Fermi level.", "The resistivity times λ is 7.71 × 10⁻¹⁶ Ω m² along b, 9.62 at 17° from a and 10.1 at 17° from the normal to the ab plane, with a harmonic mean of 9.02.", "A check of the slopes at some points suggests that the interpolation makes the plasma frequency about 5% too low."]}, "run_times": {"this_property": ["r²SCAN single point with band energies, 22 runs (11 atoms, 336 k-points): from 8 s (bands at 152 k-points) to 64 s (bands at 916 k-points) on 16 vCPUs, summing to 9.6 min.", "BoltzTraP2, band interpolation and Boltzmann transport, 4 runs (11 atoms): from 4 s (10 bands, 152 irreducible k-points) to 52 s (11 bands, 2,974 irreducible k-points) on 4 vCPUs, summing to 71 s.", "BoltzTraP2, band interpolation and Boltzmann transport (11 atoms, 11 bands, 9,158 irreducible k-points): 3.5 min on 32 vCPUs (Intel Xeon).", "Together these used 4.5 vCPU-hours."]}}